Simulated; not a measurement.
{"conductor": "PdSi (MnP type)", "space_group": "Pnma (62)", "shape": "a free-standing (001) film with both faces ending in Si that, as cut, lies 0.73 Å above the next layer, of Pd", "atoms_in_the_bare_cut's_repeat": "Pd4Si4", "nominal_thickness_nm_at_r²SCAN's_lattice": 0.61, "series": ["The (001) films of PdSi (MnP type) with both faces ending in Si that, as cut, lies 0.73 Å above the next layer, of Pd", "Conductors' bare films of about 0.7 nm in thickness"], "about": "The ballistic conductance counts the channels that are open along the current, with the atoms at rest. It's the most that this perfect periodic structure could pass, with ideal contacts, and isn't a resistivity: a real line conducts far less once it's longer than a mean free path, and roughness can scatter its surface's states most.", "method": "Plane-wave PAW DFT in VASP, in r²SCAN, PBEsol, RPBE and PBEsol+SOC, at 450 eV, with the datasets Si and Pd, about 15 Å of vacuum and no dipole correction. The structure is r²SCAN's, and in PBEsol and RPBE it's scaled evenly to that method's own bulk volume, without being relaxed again. PBEsol+SOC adds spin–orbit coupling to PBEsol's converged potential, without further self-consistency. The self-consistent run, which gives the work function, has a Gaussian smearing of 0.06 eV, and k-points that span 60 Å or more. In its fixed potential we took the bands and their slopes at 958 k-points in r²SCAN, on a mesh that is 3 times as fine near the Fermi level. Our own script then continued each level linearly across its cell of that mesh, found the chemical potential at 300 K, and averaged the number of open channels over the electrons' energies. The bulk's values are calculated likewise, along the same direction. The nominal thickness is that of a layer that holds the conductor's atoms at the bulk's mean volume for an atom. The excess energy is at 0 K, over as much of the bulk crystal as its atoms make. 1 fΩ m² is 10⁻¹⁵ Ω m², and one quantum is 77.5 µS.", "structure_found_by": "It's a flat cut through the crystal. It keeps r²SCAN's bulk lattice along its plane, in the shortest repeat. PBEsol relaxed all its atoms, both as cut and from a shaken start with no symmetry. The shaken one ended no lower, to within 5 meV, so r²SCAN then relaxed the other. Longer repeats and other packings weren't searched, so it needn't be the lowest form, and a real film might reconstruct or break up. r²SCAN's relaxation has 0.1 eV of smearing, and k-points that span 40 Å or more. With those it also tried a start with parallel moments and one with mixed signs. No moment of 0.1 μB stayed that lowers the cell by 3 meV, so the final runs start with no spin.", "tests": "Our sums gave free electrons' exact conductance within 1% in one, two and three dimensions, but they can miscount at a node or a small gap, usually upwards, unless the mesh there is very fine. Several metals' bulk conductances are within about 1% of those that a second code, our DFT code, gave by another method, and CoSi's and CuAl2's within 3%. A finer mesh moved most tested bulks' by at most about 1%. In seven films, of Cu, Ru, Mo, NiAl, MoP, CoSi and NbAs, a cutoff of 600 eV, 5 Å more vacuum, denser k-points or a finer mesh for the bands moved r²SCAN's conductance by at most 1.1%, its excess energy by 0.4% and its work function by 0.03 eV (0.7%). ", "lab_check": "The conductance hasn't been checked against measurements. The work functions missed our check, on 24 clean faces of ten elements, in films of 1.5 nm or more, against Derry, Kern and Worth's recommended values (as arXiv:1902.07811 quotes them). On average r²SCAN's were 0.28 eV (5.9%) off, PBEsol's 0.20 eV (4.2%) and RPBE's 0.41 eV (8.7%), mostly too low, where our mark was 5%. Their changes between faces were 38 to 43% off, against a mark of 35%, though about 89% had the right sign.", "results": {"r²SCAN": {"ballistic_conductance_along": {"[010]": {"in_quanta_of_2e2_over_h_per_nm_of_width": 5.66, "per_area_of_the_cross_section_per_fOhm_m2": 0.715, "the_bulk's_per_fOhm_m2": 0.491, "over_the_bulk's": 1.46, "quanta_with_the_chemical_potential_shifted_by_eV": {"-0.2": 7.08, "-0.1": 6.65, "+0.1": 5.64, "+0.2": 5.57}, "conductivity_over_the_bulk's_if_all_states_had_one_lifetime": 1.28}, "[100]": {"in_quanta_of_2e2_over_h_per_nm_of_width": 2.76, "per_area_of_the_cross_section_per_fOhm_m2": 0.349, "the_bulk's_per_fOhm_m2": 0.605, "over_the_bulk's": 0.577, "quanta_with_the_chemical_potential_shifted_by_eV": {"-0.2": 3.13, "-0.1": 2.72, "+0.1": 3.88, "+0.2": 3.68}, "conductivity_over_the_bulk's_if_all_states_had_one_lifetime": 0.227}}, "density_of_states_at_the_chemical_potential_per_eV_and_atom_of_the_conductor": 0.426, "the_bulk's_density_of_states": 0.25, "work_function_eV": 4.64, "excess_energy_eV_per_atom": 0.501, "excess_energy_per_nominal_surface_J_m2": 1.66}, "PBEsol": {"lengths_scaled_by": 0.9943, "ballistic_conductance_along": {"[010]": {"in_quanta_of_2e2_over_h_per_nm_of_width": 5.75, "per_area_of_the_cross_section_per_fOhm_m2": 0.731, "the_bulk's_per_fOhm_m2": 0.499, "over_the_bulk's": 1.46, "quanta_with_the_chemical_potential_shifted_by_eV": {"-0.2": 7.14, "-0.1": 6.78, "+0.1": 5.68, "+0.2": 5.61}, "conductivity_over_the_bulk's_if_all_states_had_one_lifetime": 1.29}, "[100]": {"in_quanta_of_2e2_over_h_per_nm_of_width": 2.83, "per_area_of_the_cross_section_per_fOhm_m2": 0.359, "the_bulk's_per_fOhm_m2": 0.604, "over_the_bulk's": 0.593, "quanta_with_the_chemical_potential_shifted_by_eV": {"-0.2": 3.16, "-0.1": 2.83, "+0.1": 3.8, "+0.2": 3.74}, "conductivity_over_the_bulk's_if_all_states_had_one_lifetime": 0.243}}, "density_of_states_at_the_chemical_potential_per_eV_and_atom_of_the_conductor": 0.435, "the_bulk's_density_of_states": 0.26, "work_function_eV": 4.62, "excess_energy_eV_per_atom": 0.532, "excess_energy_per_nominal_surface_J_m2": 1.79}, "RPBE": {"lengths_scaled_by": 1.0116, "ballistic_conductance_along": {"[010]": {"in_quanta_of_2e2_over_h_per_nm_of_width": 6.34, "per_area_of_the_cross_section_per_fOhm_m2": 0.791, "the_bulk's_per_fOhm_m2": 0.486, "over_the_bulk's": 1.63, "quanta_with_the_chemical_potential_shifted_by_eV": {"-0.2": 7.0, "-0.1": 6.95, "+0.1": 5.7, "+0.2": 5.51}, "conductivity_over_the_bulk's_if_all_states_had_one_lifetime": 1.38}, "[100]": {"in_quanta_of_2e2_over_h_per_nm_of_width": 3.32, "per_area_of_the_cross_section_per_fOhm_m2": 0.415, "the_bulk's_per_fOhm_m2": 0.581, "over_the_bulk's": 0.714, "quanta_with_the_chemical_potential_shifted_by_eV": {"-0.2": 3.59, "-0.1": 3.23, "+0.1": 4.07, "+0.2": 3.67}, "conductivity_over_the_bulk's_if_all_states_had_one_lifetime": 0.308}}, "density_of_states_at_the_chemical_potential_per_eV_and_atom_of_the_conductor": 0.53, "the_bulk's_density_of_states": 0.273, "work_function_eV": 4.45, "excess_energy_eV_per_atom": 0.406, "excess_energy_per_nominal_surface_J_m2": 1.32}, "PBEsol+SOC": {"lengths_scaled_by": 0.9943, "ballistic_conductance_along": {"[010]": {"in_quanta_of_2e2_over_h_per_nm_of_width": 5.72, "per_area_of_the_cross_section_per_fOhm_m2": 0.726, "the_bulk's_per_fOhm_m2": 0.492, "over_the_bulk's": 1.47, "quanta_with_the_chemical_potential_shifted_by_eV": {"-0.2": 7.14, "-0.1": 6.75, "+0.1": 5.67, "+0.2": 5.59}, "conductivity_over_the_bulk's_if_all_states_had_one_lifetime": 1.3}, "[100]": {"in_quanta_of_2e2_over_h_per_nm_of_width": 2.76, "per_area_of_the_cross_section_per_fOhm_m2": 0.351, "the_bulk's_per_fOhm_m2": 0.601, "over_the_bulk's": 0.584, "quanta_with_the_chemical_potential_shifted_by_eV": {"-0.2": 3.12, "-0.1": 2.77, "+0.1": 3.78, "+0.2": 3.74}, "conductivity_over_the_bulk's_if_all_states_had_one_lifetime": 0.236}}, "density_of_states_at_the_chemical_potential_per_eV_and_atom_of_the_conductor": 0.433, "the_bulk's_density_of_states": 0.261}}, "agreement_on_the_conductance_per_area": {"[010]": {"range_across_methods_as_percent_of_their_mean": 10, "it_is": "above the bulk's in every method"}, "[100]": {"range_across_methods_as_percent_of_their_mean": 18, "it_is": "below the bulk's in every method"}}, "inside_the_film": {"about": "In r²SCAN. The shares of the conductance along [010] weigh each state by its projections on the atoms' spheres, which favour d orbitals.", "layers": 8, "spacings_of_the_top_layers_in_the_bulk_and_here_A": [[0.73, 0.717], [0.723, 0.595], [0.73, 0.69]], "percent_of_the_conductance_by_layer_from_the_top": [["Si", 12.4], ["Pd", 17.2], ["Pd", 15.5], ["Si", 4.8], ["Si", 4.8], ["Pd", 15.5], ["Pd", 17.2], ["Si", 12.4]]}, "structure_in_r²SCAN": {"repeat_A": [[3.4497, 0.0, 0.0], [0.0, 5.5894, 0.0]], "currents'_directions": {"[010]": [1.0, 0.0, 0.0], "[100]": [0.0, -1.0, 0.0]}, "atoms_A": [["Si", 4.312, -1.05, 7.654], ["Pd", 2.587, -2.707, 8.371], ["Pd", 2.587, 0.01, 8.966], ["Si", 4.312, -3.829, 9.656], ["Si", 2.587, -1.761, 10.644], ["Pd", 4.312, -0.01, 11.334], ["Pd", 4.312, -2.882, 11.929], ["Si", 2.587, -4.54, 12.646]]}, "run_times": ["r²SCAN relaxation of a bulk crystal, in VASP, 2 runs (8 atoms): 133 to 293 s each on 16 vCPUs (AMD EPYC).", "r²SCAN bands of a bulk crystal, in VASP (8 atoms): 978 s on 32 vCPUs (AMD EPYC).", "PBEsol relaxation of a bulk crystal, in VASP, 2 runs (8 atoms): 43 to 218 s each on 16 vCPUs (Intel Xeon).", "PBEsol bands of a bulk crystal, in VASP (8 atoms): 445 s on 32 vCPUs (AMD EPYC).", "RPBE relaxation of a bulk crystal, in VASP, 2 runs (8 atoms): 90 to 262 s each on 16 vCPUs (AMD EPYC, Intel Xeon).", "RPBE bands of a bulk crystal, in VASP (8 atoms): 380 s on 32 vCPUs (AMD EPYC).", "PBEsol bands with spin–orbit coupling of a bulk crystal, in VASP (8 atoms): 1,431 s on 32 vCPUs (AMD EPYC).", "PBEsol relaxation of a film, in VASP, 2 runs (8 atoms): 101 to 178 s each on 16 vCPUs (AMD EPYC, Intel Xeon).", "r²SCAN relaxation of a film, in VASP (8 atoms): 256 s on 16 vCPUs (AMD EPYC).", "r²SCAN single point of a film, in VASP, 2 runs (8 atoms): 237 to 429 s each on 16 vCPUs (AMD EPYC).", "r²SCAN bands of a film, in VASP (8 atoms): 3,496 s on 16 vCPUs (Intel Xeon).", "r²SCAN single point of a bulk crystal, in VASP (8 atoms): 557 s on 16 vCPUs (AMD EPYC).", "PBEsol bands of a film, in VASP (8 atoms): 2,267 s on 16 vCPUs (AMD EPYC).", "PBEsol single point of a bulk crystal, in VASP (8 atoms): 149 s on 16 vCPUs (AMD EPYC).", "RPBE bands of a film, in VASP (8 atoms): 1,727 s on 16 vCPUs (AMD EPYC).", "RPBE single point of a bulk crystal, in VASP (8 atoms): 127 s on 16 vCPUs (Intel Xeon).", "PBEsol bands with spin–orbit coupling of a film, in VASP (8 atoms): 7,644 s on 16 vCPUs (Intel Xeon)."]}